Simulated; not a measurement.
{"formula": "C20H32O2Si4", "space_group": "P-1", "property": "orbital make-up of the electronic states", "method": {"name": "r²SCAN+rVV10, with Löwdin's projections of the states", "program": "our DFT code", "known_error": "In our tests on 61 crystals, our DFT code and VASP agreed within 0.05 eV on a centre and 1 point on a share nine times in ten, but another choice of orbitals often changes a share by 10 to 60% of itself, and typically moves a centre by 0.1 eV, or by 0.3 for an early metal's d and 0.7 for a metal's p."}, "notes": ["Our DFT code projects the states on free atoms' orbitals, made orthogonal by Löwdin's method, and our own script averages over energy, so counts and shares are approximate.", "A shell's centre is the mean energy of the middle 80% of its filled states, over all its element's atoms, and its marks are the means around their 10% and 90% points. Its count includes its share of the bonds, so a formally empty shell has one too.", "Energies are from the valence-band top, and states are counted down to −12 eV. A shell may have gaps between its marks, so its centre is a mean and needn't be a level. Weight in a distant band can pull a mark far out, and the centre too.", "The shares of the highest filled and the lowest empty state are means over any states that are degenerate with them. Those within 0.3 eV can differ, since a flatter band nearby can outweigh that state.", "The rest of the states lies in shells that aren't named, such as most elements' outer s, or in no orbital, as between the atoms.", "The remaining notes are on the crystal's structure and ground state.", "In a crystal of molecules, the gap in r²SCAN+rVV10 was typically 35 to 45% narrower than by G₀W₀ in our tests."], "caution": "Some of these results are doubtful; see the notes after them.", "structure": {"cell": {"a": 6.255, "b": 8.309, "c": 11.403, "alpha": 80.52, "beta": 87.21, "gamma": 70.56}, "sites": [["H", "2i", 0.0331, 0.305, 0.16], ["H", "2i", -0.0011, 0.8194, 0.2852], ["H", "2i", 0.1015, 0.8556, 0.4726], ["H", "2i", 0.126, 0.2916, 0.3663], ["H", "2i", 0.1564, 0.2622, 0.0212], ["H", "2i", 0.1541, 0.5971, 0.2915], ["H", "2i", 0.1141, 0.738, 0.154], ["H", "2i", 0.1962, 0.4281, 0.0874], ["H", "2i", 0.1439, 0.9499, 0.8752], ["H", "2i", 0.1852, 0.3916, 0.7839], ["H", "2i", 0.1752, 0.3355, 0.5681], ["H", "2i", 0.1505, 0.8954, 0.6754], ["H", "2i", 0.3316, 0.5383, 0.731], ["H", "2i", 0.2925, 0.7344, 0.9369], ["H", "2i", 0.3838, 0.4192, 0.8762], ["H", "2i", 0.3229, 0.9066, 0.9996], ["Si", "2i", 0.4449, 0.1384, 0.1798], ["Si", "2i", 0.4186, 0.7599, 0.2727], ["C", "2i", 0.1839, 0.2981, 0.1059], ["C", "2i", 0.1449, 0.7272, 0.249], ["C", "2i", 0.2971, 0.2586, 0.4006], ["C", "2i", 0.2724, 0.8229, 0.5068], ["C", "2i", 0.3248, 0.2832, 0.5158], ["C", "2i", 0.3479, 0.413, 0.7845], ["C", "2i", 0.3004, 0.8464, 0.6222], ["C", "2i", 0.3046, 0.8644, 0.9159], ["C", "2i", 0.4838, 0.1905, 0.3294], ["C", "2i", 0.4591, 0.7609, 0.4342], ["O", "2i", 0.4125, 0.9479, 0.1978]], "relaxed_in": "r²SCAN+rVV10", "starting_structure": "a measured one from the Crystallography Open Database"}, "values": {"filled_shells": {"H 1s": {"electrons_per_atom": 0.7, "centre_eV": -4.92, "lower_mark_eV": -11.1, "upper_mark_eV": -2.4}, "Si 3p": {"electrons_per_atom": 1.5, "centre_eV": -3.8, "lower_mark_eV": -10.3, "upper_mark_eV": -0.9}, "C 2p": {"electrons_per_atom": 3.2, "centre_eV": -3.4, "lower_mark_eV": -7.0, "upper_mark_eV": -0.5}, "O 2p": {"electrons_per_atom": 5.1, "centre_eV": -3.47, "lower_mark_eV": -7.8, "upper_mark_eV": -0.6}}, "shares_within_0.3_eV_of_the_valence_band_top_percent": {"C 2p": 97, "O 2p": 1, "Si 3p": 1, "the rest": 1}, "shares_within_0.3_eV_of_the_conduction_band_bottom_percent": {"C 2p": 77, "Si 3p": 10, "H 1s": 2, "O 2p": 2, "the rest": 9}, "shares_of_the_highest_filled_state_percent": {"C 2p": 99}, "shares_of_the_lowest_empty_state_percent": {"C 2p": 76, "Si 3p": 11, "H 1s": 2, "O 2p": 2, "the rest": 9}}, "ground_state": {"method": "r²SCAN+rVV10", "program": "our DFT code", "energy_above_hull_meV_per_atom": 95, "magnetic_order": "none"}, "notes_on_the_results": {"notes": ["What a shell has below the lowest energy that is counted, as in the 2s bands of N, O and F, is left out, so its count can be short. That limit may run through a band here, so the marks and centres of H 1s and Si 3p may depend on it.", "The remaining notes are on the crystal's structure and ground state.", "Its volume ends 10% smaller than in the measured structure from which it began. The calculation leaves out thermal and zero-point expansion."]}, "run_times": {"this_property": ["Our DFT code, r²SCAN+rVV10 single point with density of states (58 atoms, 60 k-points, 350-point k-mesh for the density of states): 1.7 min on 16 vCPUs (AMD EPYC)."]}}